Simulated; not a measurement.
{"material": "monolayer WSe₂ on Y(0001)", "family": "contacts to monolayer semiconductors", "design": {"channel": "WSe2", "contact": "Y", "face": null}, "system": "monolayer WSe₂ on Y(0001)", "channel": "WSe₂", "contact": "Y", "contact_structure": "hcp", "contact_face": "(0001)", "method": "One unstrained sheet on a slab of the contact, relaxed in r²SCAN+rVV10 by our DFT code, with 0.1 eV of Gaussian smearing, from a structure that the learned potential PET-MAD had chosen and relaxed. The free sheet's HSE06 band edges, with spin–orbit shifts from r²SCAN in VASP, are placed by the electrostatic potential at the sheet's innermost atoms. The values are the cells' weighted mean.", "check_against_measurements": {"summary": "Against published spectra of 18 monolayers on clean conductors (such as those of Bruix et al.), hole barriers were 0.20 eV off (root mean square, and 0.64 at worst), and the change from one channel to another 0.13 eV off, while three monolayer transistors' electron barriers (Xing et al. and Liu et al.) were 0.16 to 0.63 eV under the calculated ones. The change from one contact to another is much less sure: in those spectra it was 0.23 eV off, no better than predicting no change (0.20), and in devices, mostly of thicker flakes that were calculated as one sheet, it was 0.34 eV off against 0.42, a gain that rests on one laboratory's series, with only 5 of 14 large calculated changes measured at half their size or more. One more measured contact gave no result, as its relaxation didn't settle. A later comparison, with one spectrum each of MoSSe, WSSe, PtTe₂, phosphorene, arsenene and PbI₂ (such as that of Sakano et al.), was worse: their hole barriers were 0.38 eV off (0.73 for phosphorene), and a change of channel 0.41 eV, against 0.73 for predicting none. Beyond those, only the dichalcogenides of Mo and W, PtSe₂, InSe and GaSe were compared. The other properties, the metallic compounds and most of the other contacts weren't.", "properties": {"electron barrier": {"bar": "missed, with an error of 0.23 eV in a change of contact in spectra, against 0.20 for predicting no change, though it met the bar in devices and, over all the spectra, for a change of channel", "least_change_taken_as_resolved": "0.45 eV"}, "hole barrier": {"bar": "missed, with an error of 0.23 eV in a change of contact in spectra, against 0.20 for predicting no change, though it met the bar in devices and, over all the spectra, for a change of channel", "least_change_taken_as_resolved": "0.45 eV"}}, "failed": {"a barrier's change between two contacts, against spectra": "an error in a change of 0.23 eV, against a bar of 0.40 and 0.20 for predicting no change, though it beat that against devices"}}, "limits": "This is an ideal, clean and static contact to an undoped sheet, unlike a metal that is evaporated straight onto one. The free sheet's edges are moved rigidly, which leaves out the contact's screening of the gap and the mixing of their states. Barriers read from transistors can be far lower. Only pure Fe, Co and Ni have spin, and no charge density wave is looked for. The sheet can shift one thin slab's work function by up to about 0.3 eV.", "caution": "Some of these results are doubtful; see the notes after them.", "definitions": "The electron barrier is the sheet's conduction edge less the Fermi level, and the hole barrier the Fermi level less its valence edge. The spacing is between the two facing planes of atoms. The work of separation parts the two without letting either relax.", "free_sheet": {"structure": "2H", "lattice_A": [3.299, 3.299], "ionisation_energy_eV": 5.229, "electron_affinity_eV": 3.48}, "values": {"electron_barrier_eV": 0.847, "hole_barrier_eV": 0.903, "work_function_of_slab_underside_eV": 3.341, "vacuum_level_change_on_adding_sheet_eV": 1.077, "rigid_work_of_separation_J_per_m2": 1.924, "spacing_between_outer_planes_A": 2.417}, "cells": [{"contact_thickness": "4 planes", "contact_strains": [-0.0024, -0.0024], "area_A2": 150.78, "weight": 0.5, "values": {"electron_barrier_eV": 0.848, "hole_barrier_eV": 0.901, "work_function_of_slab_underside_eV": 3.339, "vacuum_level_change_on_adding_sheet_eV": 1.08, "rigid_work_of_separation_J_per_m2": 1.926, "spacing_between_outer_planes_A": 2.412}, "largest_force_eV_per_A": 0.028, "structure_from_learned_potential": {"cell_A": [[13.195, 0.0, 0.0], [-6.598, 11.427, 0.0], [0.0, 0.0, 28.382]], "symbols": ["W", "Se", "Se", "W", "Se", "Se", "W", "Se", "Se", "W", "Se", "Se", "W", "Se", "Se", "W", "Se", "Se", "W", "Se", "Se", "W", "Se", "Se", "W", "Se", "Se", "W", "Se", "Se", "W", "Se", "Se", "W", "Se", "Se", "W", "Se", "Se", "W", "Se", "Se", "W", "Se", "Se", "W", "Se", "Se", "Y", "Y", "Y", "Y", "Y", "Y", "Y", "Y", "Y", "Y", "Y", "Y", "Y", "Y", "Y", "Y", "Y", "Y", "Y", "Y", "Y", "Y", "Y", "Y", "Y", "Y", "Y", "Y", "Y", "Y", "Y", "Y", "Y", "Y", "Y", "Y", "Y", "Y", "Y", "Y", "Y", "Y", "Y", "Y", "Y", "Y", "Y", "Y", "Y", "Y", "Y", "Y"], "positions_A": [[1.144, 10.606, 19.691], [1.161, 12.548, 21.33], [1.192, 12.463, 17.991], [-0.472, 13.473, 19.611], [-0.483, 15.419, 21.206], [-0.44, 15.32, 17.779], [-2.132, 16.316, 19.514], [-2.143, 18.192, 21.206], [-2.248, 18.209, 17.774], [-3.834, 19.156, 19.608], [-3.787, 21.045, 21.324], [-3.851, 21.076, 17.988], [4.413, 10.62, 19.624], [4.447, 12.521, 21.307], [4.445, 12.514, 17.915], [2.804, 13.468, 19.626], [2.753, 15.416, 21.246], [2.85, 15.37, 17.908], [1.138, 16.372, 19.516], [1.089, 18.244, 21.209], [1.157, 18.332, 17.774], [-0.543, 19.171, 19.515], [-0.527, 21.047, 21.245], [-0.534, 21.157, 17.908], [7.732, 10.641, 19.627], [7.732, 12.536, 21.306], [7.74, 12.542, 17.913], [6.085, 13.477, 19.618], [6.078, 15.374, 21.302], [6.069, 15.38, 17.913], [4.444, 16.356, 19.623], [4.382, 18.24, 21.326], [4.437, 18.285, 17.986], [2.766, 19.227, 19.611], [2.752, 21.102, 21.329], [2.811, 21.176, 17.991], [11.041, 10.636, 19.692], [11.062, 12.569, 21.327], [11.071, 12.5, 17.988], [9.397, 13.458, 19.623], [9.432, 15.391, 21.245], [9.344, 15.332, 17.904], [7.72, 16.324, 19.623], [7.745, 18.204, 21.326], [7.653, 18.221, 17.986], [6.068, 19.19, 19.69], [6.085, 21.093, 21.382], [6.084, 21.095, 18.052], [-0.017, -0.022, 15.379], [3.484, 0.81, 15.304], [1.047, 3.506, 15.382], [-1.418, 6.125, 15.31], [-3.999, 8.637, 15.367], [6.951, 1.79, 15.364], [4.485, 4.503, 15.504], [2.143, 7.158, 15.368], [-0.503, 9.671, 15.208], [10.654, 2.666, 15.38], [8.077, 5.147, 15.505], [5.726, 7.932, 15.509], [3.025, 10.647, 15.307], [-0.507, 2.051, 12.62], [3.045, 2.93, 12.62], [0.507, 5.567, 12.62], [-2.03, 8.204, 12.62], [-4.568, 10.841, 12.62], [6.598, 3.809, 12.62], [4.06, 6.446, 12.62], [1.522, 9.083, 12.62], [5.582, 0.293, 12.62], [10.15, 4.688, 12.62], [7.612, 7.325, 12.62], [5.075, 9.962, 12.62], [9.135, 1.172, 12.62], [0.0, 0.0, 9.74], [3.552, 0.879, 9.74], [1.015, 3.516, 9.74], [-1.522, 6.153, 9.74], [-4.06, 8.79, 9.74], [7.105, 1.758, 9.74], [4.568, 4.395, 9.74], [2.03, 7.032, 9.74], [-0.507, 9.669, 9.74], [10.658, 2.637, 9.74], [8.12, 5.274, 9.74], [5.582, 7.911, 9.74], [3.045, 10.548, 9.74], [-0.507, 2.051, 7.0], [3.045, 2.93, 7.0], [0.507, 5.567, 7.0], [-2.03, 8.204, 7.0], [-4.568, 10.841, 7.0], [6.598, 3.809, 7.0], [4.06, 6.446, 7.0], [1.522, 9.083, 7.0], [5.582, 0.293, 7.0], [10.15, 4.688, 7.0], [7.612, 7.325, 7.0], [5.075, 9.962, 7.0], [9.135, 1.172, 7.0]]}, "structure_after_dft": {"cell_A": [[13.195, 0.0, 0.0], [-6.598, 11.427, 0.0], [0.0, 0.0, 28.382]], "symbols": ["W", "Se", "Se", "W", "Se", "Se", "W", "Se", "Se", "W", "Se", "Se", "W", "Se", "Se", "W", "Se", "Se", "W", "Se", "Se", "W", "Se", "Se", "W", "Se", "Se", "W", "Se", "Se", "W", "Se", "Se", "W", "Se", "Se", "W", "Se", "Se", "W", "Se", "Se", "W", "Se", "Se", "W", "Se", "Se", "Y", "Y", "Y", "Y", "Y", "Y", "Y", "Y", "Y", "Y", "Y", "Y", "Y", "Y", "Y", "Y", "Y", "Y", "Y", "Y", "Y", "Y", "Y", "Y", "Y", "Y", "Y", "Y", "Y", "Y", "Y", "Y", "Y", "Y", "Y", "Y", "Y", "Y", "Y", "Y", "Y", "Y", "Y", "Y", "Y", "Y", "Y", "Y", "Y", "Y", "Y", "Y"], "positions_A": [[1.267, 10.098, 19.676], [1.279, 12.1, 21.211], [1.347, 12.029, 17.995], [-0.56, 12.907, 19.58], [-0.354, 14.917, 21.121], [-0.283, 14.905, 17.822], [-2.033, 15.828, 19.478], [-2.081, 17.74, 21.118], [-2.106, 17.807, 17.825], [-3.939, 18.556, 19.564], [-3.642, 20.526, 21.228], [-3.709, 20.58, 17.97], [4.516, 10.355, 19.632], [4.564, 12.023, 21.517], [4.564, 12.023, 17.605], [3.144, 12.899, 19.632], [2.836, 14.878, 21.229], [2.918, 14.908, 17.969], [1.279, 16.119, 19.563], [1.177, 17.746, 21.485], [1.282, 17.955, 17.631], [-0.236, 18.574, 19.58], [-0.46, 20.565, 21.216], [-0.433, 20.66, 17.992], [7.873, 10.126, 19.677], [7.901, 12.09, 21.228], [7.886, 12.004, 17.972], [6.034, 12.814, 19.633], [6.274, 14.828, 21.214], [6.18, 14.804, 17.995], [4.548, 15.835, 19.676], [4.543, 17.762, 21.307], [4.52, 17.791, 18.107], [2.701, 18.596, 19.687], [2.948, 20.596, 21.306], [2.984, 20.604, 18.107], [11.19, 10.347, 19.687], [11.215, 12.094, 21.486], [11.345, 11.898, 17.632], [9.755, 12.821, 19.564], [9.532, 14.835, 21.123], [9.483, 14.78, 17.822], [7.89, 16.017, 19.582], [7.898, 17.655, 21.486], [7.665, 17.641, 17.634], [6.399, 18.549, 19.688], [6.2, 20.562, 21.307], [6.186, 20.524, 18.106], [-0.05, -0.174, 15.455], [3.194, 1.051, 15.452], [1.074, 3.816, 15.544], [-1.267, 6.31, 15.395], [-4.059, 8.492, 15.396], [6.814, 1.669, 15.547], [4.564, 4.402, 15.642], [2.347, 7.256, 15.442], [-0.771, 9.822, 15.395], [10.832, 2.688, 15.453], [8.146, 4.892, 15.444], [5.804, 7.716, 15.546], [2.913, 10.682, 15.454], [-0.507, 2.051, 12.643], [3.045, 2.93, 12.643], [0.507, 5.567, 12.643], [-2.03, 8.204, 12.643], [-4.568, 10.841, 12.643], [6.598, 3.809, 12.643], [4.06, 6.446, 12.643], [1.522, 9.083, 12.643], [5.582, 0.293, 12.643], [10.15, 4.688, 12.643], [7.612, 7.325, 12.643], [5.075, 9.962, 12.643], [9.135, 1.172, 12.643], [0.0, 0.0, 9.778], [3.552, 0.879, 9.778], [1.015, 3.516, 9.778], [-1.522, 6.153, 9.778], [-4.06, 8.79, 9.778], [7.105, 1.758, 9.778], [4.568, 4.395, 9.778], [2.03, 7.032, 9.778], [-0.507, 9.669, 9.778], [10.658, 2.637, 9.778], [8.12, 5.274, 9.778], [5.582, 7.911, 9.778], [3.045, 10.548, 9.778], [-0.507, 2.051, 6.975], [3.045, 2.93, 6.975], [0.507, 5.567, 6.975], [-2.03, 8.204, 6.975], [-4.568, 10.841, 6.975], [6.598, 3.809, 6.975], [4.06, 6.446, 6.975], [1.522, 9.083, 6.975], [5.582, 0.293, 6.975], [10.15, 4.688, 6.975], [7.612, 7.325, 6.975], [5.075, 9.962, 6.975], [9.135, 1.172, 6.975]]}}, {"contact_thickness": "5 planes", "contact_strains": [-0.0024, -0.0024], "area_A2": 150.78, "weight": 0.5, "values": {"electron_barrier_eV": 0.845, "hole_barrier_eV": 0.904, "work_function_of_slab_underside_eV": 3.343, "vacuum_level_change_on_adding_sheet_eV": 1.074, "rigid_work_of_separation_J_per_m2": 1.921, "spacing_between_outer_planes_A": 2.422}, "largest_force_eV_per_A": 0.018, "structure_from_learned_potential": {"cell_A": [[13.195, 0.0, 0.0], [-6.598, 11.427, 0.0], [0.0, 0.0, 31.24]], "symbols": ["W", "Se", "Se", "W", "Se", "Se", "W", "Se", "Se", "W", "Se", "Se", "W", "Se", "Se", "W", "Se", "Se", "W", "Se", "Se", "W", "Se", "Se", "W", "Se", "Se", "W", "Se", "Se", "W", "Se", "Se", "W", "Se", "Se", "W", "Se", "Se", "W", "Se", "Se", "W", "Se", "Se", "W", "Se", "Se", "Y", "Y", "Y", "Y", "Y", "Y", "Y", "Y", "Y", "Y", "Y", "Y", "Y", "Y", "Y", "Y", "Y", "Y", "Y", "Y", "Y", "Y", "Y", "Y", "Y", "Y", "Y", "Y", "Y", "Y", "Y", "Y", "Y", "Y", "Y", "Y", "Y", "Y", "Y", "Y", "Y", "Y", "Y", "Y", "Y", "Y", "Y", "Y", "Y", "Y", "Y", "Y", "Y", "Y", "Y", "Y", "Y", "Y", "Y", "Y", "Y", "Y", "Y", "Y", "Y"], "positions_A": [[6.359, 2.906, 22.48], [6.394, 4.839, 24.102], [6.306, 4.78, 20.761], [4.683, 5.771, 22.48], [4.707, 7.652, 24.183], [4.615, 7.669, 20.845], [3.03, 8.639, 22.548], [3.048, 10.541, 24.24], [3.047, 10.543, 20.908], [1.407, 11.511, 22.549], [1.427, 13.444, 24.184], [1.436, 13.375, 20.844], [9.685, 2.92, 22.468], [9.674, 4.868, 24.062], [9.716, 4.769, 20.635], [8.025, 5.765, 22.371], [8.014, 7.641, 24.063], [7.908, 7.658, 20.631], [6.323, 8.603, 22.465], [6.371, 10.494, 24.181], [6.306, 10.523, 20.845], [4.704, 11.481, 22.548], [4.72, 13.423, 24.186], [4.752, 13.338, 20.847], [12.961, 2.917, 22.483], [12.91, 4.864, 24.103], [13.006, 4.819, 20.764], [11.296, 5.821, 22.373], [11.246, 7.692, 24.066], [11.314, 7.781, 20.631], [9.614, 8.62, 22.372], [9.63, 10.494, 24.102], [9.623, 10.605, 20.764], [7.973, 11.495, 22.48], [8.007, 13.396, 24.163], [8.005, 13.389, 20.771], [16.242, 2.925, 22.475], [16.234, 4.821, 24.16], [16.225, 4.828, 20.77], [14.6, 5.804, 22.48], [14.539, 7.688, 24.183], [14.594, 7.733, 20.845], [12.923, 8.675, 22.468], [12.91, 10.55, 24.185], [12.969, 10.624, 20.848], [11.291, 11.516, 22.483], [11.292, 13.411, 24.163], [11.3, 13.417, 20.769], [-0.022, 0.101, 18.166], [3.534, 0.857, 18.236], [1.014, 3.545, 18.239], [-1.564, 6.024, 18.363], [-3.916, 8.81, 18.364], [7.036, 1.688, 18.165], [4.602, 4.384, 18.24], [2.137, 7.004, 18.168], [-0.447, 9.515, 18.224], [10.503, 2.669, 18.226], [8.039, 5.382, 18.363], [5.697, 8.037, 18.226], [3.05, 10.55, 18.066], [-0.507, 2.051, 15.478], [3.045, 2.93, 15.478], [0.507, 5.567, 15.478], [-2.03, 8.204, 15.478], [-4.568, 10.841, 15.478], [6.598, 3.809, 15.478], [4.06, 6.446, 15.478], [1.522, 9.083, 15.478], [5.582, 0.293, 15.478], [10.15, 4.688, 15.478], [7.612, 7.325, 15.478], [5.075, 9.962, 15.478], [9.135, 1.172, 15.478], [0.0, 0.0, 12.602], [3.552, 0.879, 12.602], [1.015, 3.516, 12.602], [-1.522, 6.153, 12.602], [-4.06, 8.79, 12.602], [7.105, 1.758, 12.602], [4.568, 4.395, 12.602], [2.03, 7.032, 12.602], [-0.507, 9.669, 12.602], [10.658, 2.637, 12.602], [8.12, 5.274, 12.602], [5.582, 7.911, 12.602], [3.045, 10.548, 12.602], [-0.507, 2.051, 9.738], [3.045, 2.93, 9.738], [0.507, 5.567, 9.738], [-2.03, 8.204, 9.738], [-4.568, 10.841, 9.738], [6.598, 3.809, 9.738], [4.06, 6.446, 9.738], [1.522, 9.083, 9.738], [5.582, 0.293, 9.738], [10.15, 4.688, 9.738], [7.612, 7.325, 9.738], [5.075, 9.962, 9.738], [9.135, 1.172, 9.738], [0.0, 0.0, 7.0], [3.552, 0.879, 7.0], [1.015, 3.516, 7.0], [-1.522, 6.153, 7.0], [-4.06, 8.79, 7.0], [7.105, 1.758, 7.0], [4.568, 4.395, 7.0], [2.03, 7.032, 7.0], [-0.507, 9.669, 7.0], [10.658, 2.637, 7.0], [8.12, 5.274, 7.0], [5.582, 7.911, 7.0], [3.045, 10.548, 7.0]]}, "structure_after_dft": {"cell_A": [[13.195, 0.0, 0.0], [-6.598, 11.427, 0.0], [0.0, 0.0, 31.24]], "symbols": ["W", "Se", "Se", "W", "Se", "Se", "W", "Se", "Se", "W", "Se", "Se", "W", "Se", "Se", "W", "Se", "Se", "W", "Se", "Se", "W", "Se", "Se", "W", "Se", "Se", "W", "Se", "Se", "W", "Se", "Se", "W", "Se", "Se", "W", "Se", "Se", "W", "Se", "Se", "W", "Se", "Se", "W", "Se", "Se", "Y", "Y", "Y", "Y", "Y", "Y", "Y", "Y", "Y", "Y", "Y", "Y", "Y", "Y", "Y", "Y", "Y", "Y", "Y", "Y", "Y", "Y", "Y", "Y", "Y", "Y", "Y", "Y", "Y", "Y", "Y", "Y", "Y", "Y", "Y", "Y", "Y", "Y", "Y", "Y", "Y", "Y", "Y", "Y", "Y", "Y", "Y", "Y", "Y", "Y", "Y", "Y", "Y", "Y", "Y", "Y", "Y", "Y", "Y", "Y", "Y", "Y", "Y", "Y", "Y"], "positions_A": [[6.709, 2.277, 22.416], [6.485, 4.292, 23.973], [6.437, 4.235, 20.676], [4.841, 5.472, 22.432], [4.853, 7.11, 24.337], [4.625, 7.097, 20.488], [3.354, 8.003, 22.537], [3.156, 10.016, 24.156], [3.141, 9.98, 20.956], [1.546, 11.228, 22.537], [1.571, 12.974, 24.337], [1.696, 12.782, 20.487], [9.591, 2.355, 22.431], [9.794, 4.369, 23.972], [9.866, 4.355, 20.674], [8.117, 5.283, 22.328], [8.072, 7.194, 23.971], [8.046, 7.262, 20.676], [6.214, 8.009, 22.416], [6.509, 9.981, 24.078], [6.441, 10.032, 20.821], [4.821, 10.982, 22.524], [4.832, 12.98, 24.063], [4.898, 12.909, 20.842], [13.294, 2.35, 22.48], [12.987, 4.33, 24.076], [13.066, 4.362, 20.819], [11.426, 5.572, 22.414], [11.328, 7.199, 24.336], [11.432, 7.404, 20.484], [9.916, 8.028, 22.43], [9.69, 10.02, 24.063], [9.719, 10.113, 20.841], [8.069, 11.237, 22.481], [8.116, 12.904, 24.365], [8.117, 12.904, 20.455], [16.182, 2.269, 22.481], [16.423, 4.281, 24.064], [16.331, 4.259, 20.842], [14.699, 5.288, 22.523], [14.693, 7.215, 24.154], [14.67, 7.246, 20.956], [12.851, 8.051, 22.536], [13.097, 10.05, 24.156], [13.134, 10.057, 20.956], [11.426, 11.008, 22.524], [11.452, 12.971, 24.077], [11.44, 12.887, 20.822], [-0.118, 0.122, 18.301], [3.508, 0.722, 18.302], [1.173, 3.562, 18.299], [-1.496, 5.793, 18.278], [-3.85, 8.606, 18.388], [6.774, 1.916, 18.274], [4.625, 4.676, 18.386], [2.27, 7.168, 18.237], [-0.513, 9.394, 18.238], [10.384, 2.554, 18.388], [8.118, 5.28, 18.491], [5.88, 8.122, 18.272], [2.81, 10.694, 18.236], [-0.507, 2.051, 15.495], [3.045, 2.93, 15.495], [0.507, 5.567, 15.495], [-2.03, 8.204, 15.495], [-4.568, 10.841, 15.495], [6.598, 3.809, 15.495], [4.06, 6.446, 15.495], [1.522, 9.083, 15.495], [5.582, 0.293, 15.495], [10.15, 4.688, 15.495], [7.612, 7.325, 15.495], [5.075, 9.962, 15.495], [9.135, 1.172, 15.495], [0.0, 0.0, 12.643], [3.552, 0.879, 12.643], [1.015, 3.516, 12.643], [-1.522, 6.153, 12.643], [-4.06, 8.79, 12.643], [7.105, 1.758, 12.643], [4.568, 4.395, 12.643], [2.03, 7.032, 12.643], [-0.507, 9.669, 12.643], [10.658, 2.637, 12.643], [8.12, 5.274, 12.643], [5.582, 7.911, 12.643], [3.045, 10.548, 12.643], [-0.507, 2.051, 9.777], [3.045, 2.93, 9.777], [0.507, 5.567, 9.777], [-2.03, 8.204, 9.777], [-4.568, 10.841, 9.777], [6.598, 3.809, 9.777], [4.06, 6.446, 9.777], [1.522, 9.083, 9.777], [5.582, 0.293, 9.777], [10.15, 4.688, 9.777], [7.612, 7.325, 9.777], [5.075, 9.962, 9.777], [9.135, 1.172, 9.777], [0.0, 0.0, 6.986], [3.552, 0.879, 6.986], [1.015, 3.516, 6.986], [-1.522, 6.153, 6.986], [-4.06, 8.79, 6.986], [7.105, 1.758, 6.986], [4.568, 4.395, 6.986], [2.03, 7.032, 6.986], [-0.507, 9.669, 6.986], [10.658, 2.637, 6.986], [8.12, 5.274, 6.986], [5.582, 7.911, 6.986], [3.045, 10.548, 6.986]]}}], "notes_on_the_results": {"notes": ["in the first cell, the atoms of the sheet's lowest plane differ in height by 0.5 Å, so the barriers are means over unlike places", "in the second cell, the atoms of the sheet's lowest plane differ in height by 0.5 Å, so the barriers are means over unlike places", "the sheet is chemically bound, by over 1 J/m², so mixed states may lie in its gap, and the barriers only say where the free sheet's edges would lie"]}, "run_times": ["starting structure from the learned potential PET-MAD, 2 runs (100 to 113 atoms): 46 to 95 s each on 16 vCPUs (AMD EPYC).", "r²SCAN+rVV10 relaxation in our DFT code, 4 runs (100 to 113 atoms): 514 to 2,406 s each on 60 vCPUs (AMD EPYC).", "r²SCAN+rVV10 single point in our DFT code, 2 runs (100 to 113 atoms): 223 to 242 s each on 60 vCPUs (AMD EPYC).", "r²SCAN+rVV10 single points on the whole and its two parts in our DFT code, 2 runs (100 to 113 atoms): 323 to 337 s each on 60 vCPUs (AMD EPYC)."]}